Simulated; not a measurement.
{"material": "amorphous NbTaO₅ on GaN", "family": "amorphous insulators on GaN and silicon carbide", "design": {"channel": "GaN", "host": "Nb", "guest": "Ta", "share": 0.5, "nitrogen": 0}, "what": "one cell of amorphous NbTaO₅", "formula": "Nb14Ta14O70", "method": "Quenched from the melt with the learned potential PET-MAD, which also gave the vibrations, and relaxed with its cell in r²SCAN (our DFT code). The gap with vibrations is from one snapshot, so its difference from the gap at rest is noisy. A gap is at Γ. It passes over one filled level for every 20 anions, and up to as many empty ones that are spread over fewer than ten atoms. The number of empty levels that are passed over is 0 in r²SCAN, 0 in HSE06, and in dielectric-dependent PBE0 0 at rest and 1 in the snapshot. So those four gaps may not all end on the same level. With no empty level passed over in each, and the same filled ones, the gaps would be 3.56, 4.57, 5.12 and 4.93 eV. Our DFT code is version 0.2.0, and VASP is version 6.6.1, in our patched build r10. PET-MAD gives forces in two ways, as the gradient of its energy and by a quicker direct prediction, which needn't agree with it. This cell was quenched with the gradient, and the glasses in the method's own check against measurements with the direct forces. The optical permittivity is from r²SCAN in VASP.", "check_against_measurements": {"summary": "Barriers for holes were compared with 18 photoemission values from three groups, mostly of simple oxides on GaN. A change of insulator within one group's values was 0.63 eV off, against 1.03 eV for predicting no change, but among the metal oxides alone it was hardly better than predicting no change. Barriers for electrons failed the same check (1.6 eV off, no better than no change), and oxynitrides, the interface's own dipole and the other properties are unchecked.", "properties": {"barrier for holes": {"bar": "missed, with an error in a change of 0.63 eV, where 0.5 was allowed and predicting no change gives 1.03", "least_change_taken_as_resolved": "0.65 eV"}}, "failed": {"barrier for electrons": "an error in a change of 1.63 eV, against a bar of 0.50 and 1.60 for predicting no change"}}, "known_limit": "Against 12 measured cases on GaN and SiC, ten of this method's conduction edges were within about 0.8 eV, as often high as low. MgO's was about 3 eV too low, and that of an oxide of Al and Ti 1.5 eV too high. So a change in the barrier for electrons between insulators was no better than predicting none.", "caveats": ["By our own rule, a cell is partly crystallised if its cations' strongest Bragg peak is over half a perfect crystal's. Glassy ones have 0.15 to 0.4 of it, and some lie between.", "The hybrid's gaps of these glasses can miss those of real films by about 2 eV either way. Silica's is 9.9 eV against a measured 8.9 (Afanas'ev and Stesmans, 2000), and MgO's barriers on GaN are 2.3 eV for holes and 0.1 for electrons, against a measured 1.2 and 2.8 (Supardan and colleagues, 2019)."], "quench_ps": 13.8, "partly_crystallised": false, "density_g_cm3": 5.675, "optical_permittivity_zz": 4.432, "gap_ev": {"r2scan": 3.564, "hse06": 4.573, "dielectric_dependent_pbe0": 5.118, "dielectric_dependent_pbe0_with_vibrations": 5.053}, "cations": {"Nb": {"anions_around": 5.357, "median_bond_angstrom": 1.95}, "Ta": {"anions_around": 5.643, "median_bond_angstrom": 1.965}}, "largest_force_left_ev_angstrom": 0.049, "structure_from_learned_potential": {"lattice_angstrom": [[11.454, 0.0, 0.0], [0.0, 11.454, 0.0], [0.0, 0.0, 11.454]], "sites_fractional": [["O", 0.3681, 0.9001, 0.2665], ["O", 0.2033, 0.1222, 0.7388], ["O", 0.6023, 0.3068, 0.016], ["O", 0.0915, 0.591, 0.1523], ["Ta", 0.3141, 0.8752, 0.8622], ["O", 0.166, 0.1951, 0.9751], ["O", 0.3515, 0.8786, 0.7042], ["Ta", 0.0979, 0.6549, 0.52], ["O", 0.6891, 0.8237, 0.0095], ["O", 0.9692, 0.4409, 0.8173], ["Nb", 0.4636, 0.9398, 0.5896], ["O", 0.9818, 0.6287, 0.3847], ["O", 0.0675, 0.8366, 0.207], ["O", 0.3919, 0.2903, 0.9196], ["O", 0.6898, 0.5426, 0.662], ["Nb", 0.5478, 0.5771, 0.7473], ["Nb", 0.7478, 0.9901, 0.4278], ["Ta", 0.3248, 0.1762, 0.021], ["O", 0.6223, 0.2589, 0.5134], ["Ta", 0.4676, 0.4083, 0.0199], ["O", 0.0268, 0.8094, 0.5353], ["O", 0.0155, 0.1543, 0.2011], ["O", 0.9508, 0.7081, 0.7831], ["Nb", 0.3276, 0.2792, 0.2996], ["O", 0.5949, 0.719, 0.8007], ["O", 0.8485, 0.9717, 0.5535], ["O", 0.597, 0.9847, 0.479], ["O", 0.9915, 0.9923, 0.362], ["O", 0.1114, 0.6134, 0.9292], ["O", 0.9897, 0.1729, 0.8294], ["O", 0.1673, 0.348, 0.247], ["O", 0.413, 0.1022, 0.5864], ["Nb", 0.8971, 0.836, 0.6956], ["O", 0.2033, 0.7313, 0.4023], ["O", 0.6282, 0.6982, 0.2156], ["O", 0.5764, 0.9246, 0.6996], ["O", 0.7868, 0.8864, 0.7953], ["O", 0.0056, 0.9612, 0.698], ["O", 0.6492, 0.3986, 0.3127], ["O", 0.8543, 0.7123, 0.1671], ["Ta", 0.8009, 0.5757, 0.5469], ["Nb", 0.2336, 0.6261, 0.0535], ["Nb", 0.3498, 0.755, 0.3415], ["O", 0.0572, 0.1503, 0.5537], ["O", 0.3974, 0.3858, 0.3817], ["O", 0.2436, 0.1957, 0.4138], ["O", 0.2968, 0.0325, 0.9263], ["O", 0.2026, 0.987, 0.5277], ["Ta", 0.4498, 0.0376, 0.2092], ["Ta", 0.0332, 0.9816, 0.519], ["O", 0.3018, 0.7356, 0.9491], ["O", 0.5713, 0.2145, 0.7569], ["O", 0.398, 0.6074, 0.6839], ["O", 0.8085, 0.7364, 0.5874], ["O", 0.7702, 0.1435, 0.3678], ["O", 0.656, 0.0468, 0.901], ["O", 0.4548, 0.621, 0.3658], ["Ta", 0.3072, 0.4685, 0.6332], ["Nb", 0.5035, 0.2553, 0.6215], ["O", 0.309, 0.6855, 0.1883], ["O", 0.1497, 0.9005, 0.8528], ["O", 0.2907, 0.1093, 0.1765], ["Nb", 0.6782, 0.2084, 0.911], ["O", 0.8429, 0.9551, 0.146], ["O", 0.3775, 0.31, 0.1332], ["O", 0.8158, 0.4031, 0.5127], ["O", 0.7741, 0.3088, 0.8152], ["Nb", 0.921, 0.3006, 0.8951], ["O", 0.3161, 0.4986, 0.0173], ["O", 0.2173, 0.5241, 0.5098], ["O", 0.1983, 0.466, 0.7488], ["O", 0.4846, 0.4189, 0.6514], ["O", 0.4725, 0.8913, 0.9174], ["O", 0.8909, 0.3444, 0.2981], ["Ta", 0.7512, 0.3097, 0.3988], ["O", 0.5979, 0.9489, 0.2062], ["Ta", 0.6283, 0.8851, 0.8666], ["O", 0.466, 0.1601, 0.3113], ["Ta", 0.0591, 0.578, 0.7835], ["O", 0.5251, 0.5, 0.1488], ["O", 0.7696, 0.859, 0.3384], ["O", 0.0474, 0.0042, 0.0248], ["O", 0.9718, 0.5645, 0.5976], ["O", 0.7097, 0.5935, 0.4117], ["Ta", 0.5856, 0.5608, 0.2926], ["Nb", 0.9959, 0.6919, 0.2342], ["Ta", 0.7147, 0.8347, 0.1722], ["Nb", 0.1206, 0.0659, 0.8692], ["O", 0.9811, 0.3598, 0.0464], ["Nb", 0.9948, 0.9879, 0.1739], ["O", 0.1531, 0.6733, 0.674], ["O", 0.527, 0.4991, 0.8872], ["O", 0.4254, 0.8216, 0.4815], ["O", 0.8164, 0.202, 0.9968], ["Nb", 0.2192, 0.1489, 0.5715], ["O", 0.3161, 0.2983, 0.6118], ["Ta", 0.0172, 0.3122, 0.1987], ["O", 0.475, 0.094, 0.0575]]}, "structure_after_r2scan": {"lattice_angstrom": [[10.925, -0.137, -0.167], [-0.137, 11.441, 0.209], [-0.167, 0.209, 11.605]], "sites_fractional": [["O", 0.3668, 0.8966, 0.2597], ["O", 0.1819, 0.1438, 0.7254], ["O", 0.6008, 0.3055, 0.0287], ["O", 0.073, 0.579, 0.1724], ["Ta", 0.2995, 0.8731, 0.8699], ["O", 0.1325, 0.2135, 0.9429], ["O", 0.3237, 0.8713, 0.7138], ["Ta", 0.1036, 0.6518, 0.5278], ["O", 0.6977, 0.8241, 0.0075], ["O", 0.9839, 0.4158, 0.8208], ["Nb", 0.428, 0.9425, 0.5938], ["O", 0.9596, 0.6281, 0.4133], ["O", 0.0798, 0.8275, 0.1771], ["O", 0.3798, 0.2976, 0.9093], ["O", 0.7098, 0.5447, 0.6631], ["Nb", 0.5735, 0.5813, 0.7533], ["Nb", 0.7287, 0.9882, 0.4368], ["Ta", 0.2982, 0.1785, 0.9978], ["O", 0.6197, 0.269, 0.5214], ["Ta", 0.4651, 0.4079, 0.0143], ["O", 0.0551, 0.8098, 0.5556], ["O", 0.0311, 0.1516, 0.2048], ["O", 0.9638, 0.7032, 0.7746], ["Nb", 0.3493, 0.2944, 0.2912], ["O", 0.6224, 0.7203, 0.8089], ["O", 0.8654, 0.9646, 0.5376], ["O", 0.5708, 0.9821, 0.4877], ["O", 0.0328, 0.9654, 0.3499], ["O", 0.0916, 0.5985, 0.9394], ["O", 0.9462, 0.1413, 0.8265], ["O", 0.1823, 0.3581, 0.2581], ["O", 0.41, 0.1175, 0.6085], ["Nb", 0.9079, 0.8322, 0.6908], ["O", 0.1672, 0.7228, 0.3777], ["O", 0.6154, 0.6914, 0.2107], ["O", 0.5519, 0.9203, 0.7024], ["O", 0.7922, 0.8886, 0.7804], ["O", 0.0196, 0.9739, 0.6928], ["O", 0.6613, 0.399, 0.306], ["O", 0.8554, 0.7187, 0.2011], ["Ta", 0.8107, 0.5787, 0.534], ["Nb", 0.2184, 0.6182, 0.0619], ["Nb", 0.3377, 0.7569, 0.3389], ["O", 0.0635, 0.1507, 0.5155], ["O", 0.4346, 0.4172, 0.3492], ["O", 0.282, 0.2095, 0.4122], ["O", 0.2762, 0.0384, 0.9025], ["O", 0.2287, 0.9998, 0.5362], ["Ta", 0.4422, 0.0392, 0.1822], ["Ta", 0.0517, 0.9811, 0.5051], ["O", 0.2888, 0.7367, 0.9667], ["O", 0.5766, 0.2262, 0.7707], ["O", 0.4208, 0.6284, 0.6886], ["O", 0.8176, 0.7394, 0.5803], ["O", 0.7594, 0.1402, 0.3772], ["O", 0.6682, 0.0469, 0.8963], ["O", 0.4534, 0.6404, 0.3752], ["Ta", 0.3127, 0.4957, 0.6499], ["Nb", 0.5057, 0.2683, 0.6362], ["O", 0.3003, 0.673, 0.1969], ["O", 0.1242, 0.8834, 0.8609], ["O", 0.2702, 0.0821, 0.1428], ["Nb", 0.6837, 0.2086, 0.93], ["O", 0.8545, 0.9475, 0.1545], ["O", 0.3554, 0.2981, 0.1193], ["O", 0.825, 0.4079, 0.511], ["O", 0.7829, 0.3122, 0.8448], ["Nb", 0.9467, 0.2785, 0.9153], ["O", 0.3082, 0.4993, 0.0199], ["O", 0.23, 0.5334, 0.5078], ["O", 0.2142, 0.4577, 0.7723], ["O", 0.4879, 0.4337, 0.6644], ["O", 0.4694, 0.8905, 0.9166], ["O", 0.901, 0.3339, 0.3103], ["Ta", 0.7541, 0.3095, 0.4042], ["O", 0.5884, 0.9468, 0.1786], ["Ta", 0.6321, 0.8894, 0.8629], ["O", 0.4712, 0.1635, 0.2785], ["Ta", 0.0652, 0.5595, 0.7879], ["O", 0.5179, 0.4947, 0.145], ["O", 0.74, 0.8707, 0.3391], ["O", 0.0425, 0.0134, 0.0081], ["O", 0.9834, 0.5551, 0.6142], ["O", 0.6943, 0.5893, 0.4134], ["Ta", 0.5657, 0.5498, 0.2949], ["Nb", 0.01, 0.6941, 0.2563], ["Ta", 0.7093, 0.828, 0.1699], ["Nb", 0.0892, 0.0491, 0.8379], ["O", 0.9931, 0.3602, 0.0586], ["Nb", 0.015, 0.9852, 0.1604], ["O", 0.1831, 0.648, 0.6806], ["O", 0.5378, 0.5007, 0.8925], ["O", 0.3815, 0.8235, 0.4898], ["O", 0.8286, 0.1919, 0.0189], ["Nb", 0.2279, 0.1715, 0.5718], ["O", 0.3148, 0.3205, 0.6088], ["Ta", 0.0262, 0.3096, 0.2099], ["O", 0.4655, 0.1055, 0.034]]}, "run_times": ["r²SCAN and HSE06 on the channel's crystal in our DFT code (4 atoms): 11 s on 16 vCPUs (Intel Xeon).", "melt and quench of the insulator on the channel with PET-MAD, 10 runs (282 atoms): 754 to 1,486 s each on 16 vCPUs (AMD EPYC, Intel Xeon).", "r²SCAN relaxation of the stack in our DFT code, 10 runs (372 atoms): 344 to 910 s each on 16 vCPUs (AMD EPYC, Intel Xeon).", "melt, quench and vibrations of the glass with PET-MAD, on its energy's gradient, 6 runs (98 atoms): 2,170 to 2,388 s each on 4 vCPUs (Intel Xeon).", "r²SCAN relaxation of the glass in our DFT code, 6 runs (98 atoms): 150 to 991 s each on 16 vCPUs (AMD EPYC, Intel Xeon).", "levels of the glass in our DFT code, once with HSE06 and twice with dielectric-dependent PBE0, 6 runs (98 atoms): 234 to 386 s each on 16 vCPUs (AMD EPYC)."]}